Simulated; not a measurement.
{"formula": "Ca6Ag5Ga", "space_group": "Cmmm", "property": "relaxed structure and formation energy", "method": {"name": "r²SCAN", "program": "dft", "known_error": "On alloys and other crystals with few anions or none in our tests, it missed measured formation enthalpies by 0.05 eV per atom and volumes by 1.5% on average. Its competing phases and elements may have used any of our builds. Put on one zero, their energies agreed within 0.13 meV per atom in nine of ten, but about one magnetic run in fifty ended in another state."}, "notes": ["A learned potential took the relaxation's first steps, and DFT finished it. No distortion of lower symmetry was looked for, except any that an order of spins or orbitals brings, so the crystal may be unstable against one.", "The hull is built from a list of measured and predicted phases of these elements, in the same method. Most of those were relaxed by a learned potential and then loosely by DFT, which in a few left the potential's cell as it was.", "In our tests the cohesive energies of 22 transition metals missed by 0.4 eV per atom on average, and a compound carries its elements' errors in proportion.", "The states at the Fermi level are averaged over about 0.1 eV.", "A label such as Ca1 counts that element's sites, in the structure's order.", "The formation energy is relative to fcc Ca, fcc Ag and α-Ga.", "Our list of phases has no other structure of this formula, so none was compared."], "values": {"formation_energy_eV_per_atom": -0.313, "energy_above_hull_meV_per_atom": 33, "cohesive_energy_eV_per_atom": 2.79, "band_gap_eV": 0.0, "states_at_fermi_level_per_eV_per_atom": 0.65, "unenhanced_sommerfeld_coefficient_mJ_per_K2_per_mol_of_atoms": 1.53, "density_g_per_cm3": 4.71, "volume_Å3_per_atom": 24.94, "magnetic_order": "none", "dimensions_of_bonding": 3, "is_polar": false, "nearest_neighbours_Å": {"Ca–Ga": 3.15, "Ca–Ag": 3.16}, "neighbours": {"Ca1": "6 Ag (2 at 3.16, 2 at 3.21 and 2 at 3.22 Å), 2 Ga at 3.17 Å and 6 Ca (1 at 3.63, 4 at 3.66 and 1 at 3.75 Å)", "Ca2": "1 Ga at 3.15 Å, 7 Ag at 3.17 to 3.21 Å and 6 Ca at 3.63 to 3.75 Å", "Ag1": "8 Ca (4 at 3.19 and 4 at 3.21 Å), 2 Ga at 3.69 Å and 4 Ag at 3.69 Å", "Ag2": "8 Ca (6 at 3.21 and 2 at 3.22 Å) and 6 Ag (2 at 3.65 and 4 at 3.69 Å)", "Ag3": "8 Ca (2 at 3.16, 4 at 3.17 and 2 at 3.20 Å), 2 Ga at 3.67 Å and 4 Ag (2 at 3.69 and 2 at 3.70 Å)", "Ga": "8 Ca (4 at 3.15 and 4 at 3.17 Å) [cube]"}, "lowest_mixture_of_other_formulas": [{"formula": "CaAg", "space_group": "Pnma", "share_of_atoms": 0.812, "formation_energy_eV_per_atom": -0.308, "structure_is_by_analogy": true}, {"formula": "Ca8Ga7", "space_group": "P2_13", "share_of_atoms": 0.156, "formation_energy_eV_per_atom": -0.519, "structure_is_by_analogy": true}, {"formula": "CaAgGa", "space_group": "Imm2", "share_of_atoms": 0.031, "formation_energy_eV_per_atom": -0.464, "structure_is_by_analogy": true}], "energy_above_that_mixture_meV_per_atom": 33}, "structure": {"cell": {"a": 5.205, "b": 15.593, "c": 7.376}, "sites": [["Ca", "4k", 0, 0, 0.254], ["Ca", "8n", 0, 0.3348, 0.254], ["Ag", "2b", 0.5, 0, 0], ["Ag", "4i", 0, 0.1679, 0], ["Ag", "4j", 0, 0.1656, 0.5], ["Ga", "2c", 0.5, 0, 0.5]], "relaxed_in": "r²SCAN", "before_relaxation": {"source": "a calculated one from the Alexandria database", "space_group": "Cmmm", "cell": {"a": 5.262, "b": 15.822, "c": 7.338}, "sites": [["Ca", "4k", 0, 0, 0.2538], ["Ca", "8n", 0, 0.3347, 0.2537], ["Ag", "2b", 0.5, 0, 0], ["Ag", "4i", 0, 0.1678, 0], ["Ag", "4j", 0, 0.1651, 0.5], ["Ga", "2c", 0.5, 0, 0.5]]}}, "notes_on_the_results": {"notes": ["The CaAg in the mixture lies 2 meV per atom below a measured form, which is in space group Cmcm (COD 1509163).", "The relaxed crystal is itself among the listed phases, one from Alexandria.", "No lower state came from starting with parallel spins."]}, "run_times": {"relaxation_and_ground_state": ["The learned potential PET-MAD, first guess at the structure, which DFT may not use (12 atoms): 13 s on 4 vCPUs (AMD EPYC).", "r²SCAN single point, 4 runs (12 atoms): from 16 s (120 k-points, light settings) to 31 s (120 k-points, spin-polarised, light settings) on 4 vCPUs (AMD EPYC), summing to 99 s.", "r²SCAN single point (12 atoms, 320 k-points): 12 s on 16 vCPUs (AMD EPYC).", "r²SCAN relaxation (12 atoms, 144 k-points, 4 steps): 14 s on 16 vCPUs (AMD EPYC).", "r²SCAN single point with band energies (12 atoms, 144 k-points, bands at 134 k-points): 20 s on 16 vCPUs (AMD EPYC).", "Together these used 20 vCPU-minutes."]}}